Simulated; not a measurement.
{"formula": "La2Ir3GaAl4", "space_group": "P-4m2", "property": "Mössbauer parameters", "of": {"nucleus": "193Ir"}, "method": {"name": "r²SCAN", "program": "dft", "known_error": "These runs use's own PAW data, which differ from the ground state's."}, "notes": ["Spin–orbit coupling is left out, which can move the gradients at and beside Ir. In our tests it moved some heavy elements' by next to nothing, and Bi's in Bi₂Se₃ by over half."], "caution": "Some of these results are doubtful; see the notes after them.", "structure": {"cell": {"a": 4.223, "c": 10.754}, "sites": [["La", "2g", 0, 0.5, 0.2509], ["Ir", "1a", 0, 0, 0], ["Ir", "2g", 0, 0.5, 0.6306], ["Ga", "1b", 0.5, 0.5, 0], ["Al", "1c", 0.5, 0.5, 0.5], ["Al", "1d", 0, 0, 0.5], ["Al", "2g", 0, 0.5, 0.8684]], "relaxed_in": "r²SCAN", "starting_structure": "a calculated one from the Alexandria database"}, "values": {"sites": {"Ir1": {"isomer_shift_mm_per_s": 0.6, "quadrupole_splitting_mm_per_s": -1.99, "Vzz_1e21_V_per_m2": -12.9, "asymmetry": 0, "Vzz_axis": "along c"}, "Ir2": {"isomer_shift_mm_per_s": 1.62, "quadrupole_splitting_mm_per_s": -2.5, "Vzz_1e21_V_per_m2": -16.1, "asymmetry": 0.14, "Vzz_axis": "along c (towards a neighbouring Al)"}}, "mean_isomer_shift_mm_per_s": 1.28}, "ground_state": {"method": "r²SCAN", "program": "dft", "energy_above_hull_meV_per_atom": 105, "magnetic_order": "none"}, "notes_on_the_results": {"notes": ["The parameters are for atoms at rest. Velocities are for the γ ray of 73 keV. The splitting has the sign of eQVzz, for the ground level's tabulated quadrupole moment Q of +751 mb (Stone, IAEA, INDC(NDS)-0833, 2021). A site's number counts its element's sites in the structure's order.", "At Ir1, a coarser mesh of k-points changes the quadrupole splitting by 0.10 mm/s.", "By Löwdin's projections in the DFT code, Ir1's d orbitals hold 8.18 electrons, and dxy + dx²−y² − (dxz + dyz)/2 − dz² is −0.08, with z along the axis of Vzz; Ir2's d orbitals hold 8.25 electrons, and dxy + dx²−y² − (dxz + dyz)/2 − dz² is +0.02, with z along the axis of Vzz. These counts move charge from anions to cations, so they compare only between sites with like neighbours, and to about 0.03 electron. A positive imbalance makes Vzz more positive, but uneven p orbitals, which aren't counted, often outweigh it.", "The isomer shift is against Ir metal, from the density at the nucleus by a straight line that is fitted to the measured shifts of 7 sites. So few sites make the known error itself unsure, and five of them are complex ions, which we calculated in salts of our own choice."]}, "run_times": {"this_property": ["r²SCAN single point with electric field gradients (10 atoms, 2,000 k-points): 44 s on 4 vCPUs (AMD EPYC).", "r²SCAN single point with electric field gradients on a coarser k-mesh as a check (10 atoms, 968 k-points): 63 s on 4 vCPUs (Intel Xeon).", "r²SCAN single point (10 atoms, 432 k-points): 36 s on 4 vCPUs (Intel Xeon).", "Together these used 9.5 vCPU-minutes."]}}